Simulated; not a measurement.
{"formula": "MoRuRhPt", "space_group": "Pmmm", "property": "optical response and colour of a metal", "method": {"name": "r²SCAN", "program": "dft", "known_error": "In our tests on 21 metals, its reflectance near 633 nm missed the measured one by 4 percentage points in the median, but by 19 to 28 in copper, TiN and AuAl₂, and in an earlier test by 38 in VN."}, "notes": ["The spectrum is that of independent particles, without local fields or spin–orbit coupling. The free electrons' damping isn't calculated, but taken as 0.1 eV. The transitions between bands are smeared by 0.1 eV, and their lifetimes, which would smooth peaks and dips, are left out.", "A reflectance is a flat surface's at normal incidence, and the colour is that of its mirror reflection in daylight. They and ε are means over polarisations. The film is free-standing and has that mean ε, and the sunlight is AM1.5G. The sphere is far smaller than the wavelength, and a value for a range is a mean over photon energy.", "The lowest plasmon is taken as the first energy at which ε₁ rises through zero with an ε₂ under 2, or under 5 if that zero is sharp. The strongest peak of energy loss can lie far higher. Over 8 eV ε₁ often grazes zero, so the plasmon can be many eV wide, and another zero could have counted. Its energy hasn't been tested against measurement."], "values": {"unscreened_plasma_energy_of_free_electrons_eV": 6.11, "least_unscreened_plasma_energy_over_polarisations_eV": 6.04, "polarisation_of_plasmon_and_onset": "none, as they are those of the mean ε", "lowest_plasmon_eV": 9.52, "interband_onset_eV": null, "reflectance_percent": {"450 nm": 71, "550 nm": 69, "633 nm": 69, "650 nm": 69}, "permittivity_at_633_nm": {"ε1": -7.1, "ε2": 49}, "interband_ε2": {"0.5 eV": 85, "0.75 eV": 76, "1 eV": 80, "1.25 eV": 62, "1.5 eV": 56, "2 eV": 48, "3 eV": 26, "5 eV": 6.6}, "plasmonic_quality_−ε1/ε2_at_633_nm": 0.15, "colour_CIELAB": {"L*": 87, "a*": 0, "b*": -1, "C*": 1}, "sunlight_absorbed_by_an_opaque_piece_percent": 28, "daylight_through_a_10_nm_film_percent": 8, "width_of_hyperbolic_range_eV": 0.0, "absorption_of_a_small_sphere_in_water_um2_per_um3": {"400 to 700 nm": 6.5, "700 to 1350 nm": 2.4}, "mean_interband_ε2_from_800_to_2500_nm": 71}, "structure": {"cell": {"a": 3.777, "b": 3.84, "c": 3.96}, "sites": [["Mo", "1a", 0, 0, 0], ["Ru", "1f", 0.5, 0.5, 0], ["Rh", "1d", 0.5, 0, 0.5], ["Pt", "1g", 0, 0.5, 0.5]], "relaxed_in": "r²SCAN", "starting_structure": "a calculated one from the Alexandria database"}, "ground_state": {"method": "r²SCAN", "program": "dft", "energy_above_hull_meV_per_atom": 77, "magnetic_order": "none"}, "notes_on_the_results": {"notes": ["The free electrons' plasma energy is 6.11 eV (6.1 along a, 6.0 along b and 6.2 along c). With the transitions between bands, the lowest plasmon lies at 9.52 eV, where the mean ε₁ rises through zero and ε₂, with the free electrons' part, is 1.8.", "The mean ε₂ of the transitions between bands is already over 1 at 0.3 eV, the lowest energy that is looked at, so no onset is given. A clear window, in which it stays under 1 just above the plasmon, is looked for only where the plasmon lies under 5 eV.", "At 633 nm, depending on the polarisation, it reflects 70% along a, 71% along b and 67% along c, a contrast of 4 points.", "The absorption of a small sphere of it in water has no strong, clear peak between 0.5 and 5 eV, but rises to 47 μm² per μm³ by 5 eV. The sphere's plasmon needs ε₁ near −3.5 and a small ε₂.", "From 1.48 eV to 1.94 eV, ε₁ is negative for one polarisation and positive for another, and that is the widest of several such stretches. But to count as hyperbolic it has to be larger in size than ε₂ in both, and no such range is 0.05 eV wide. Within that stretch it comes nearest at 1.56 eV, where ε is −3.9 + 62i along a, −11 + 65i along b and 1.9 + 45i along c."]}, "run_times": {"this_property": ["r²SCAN single point with independent-particle optics (4 atoms, 1,024 k-points, 75 bands, k·p interpolation between the k-points): 66 s on 4 vCPUs (AMD EPYC)."]}}